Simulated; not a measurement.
{"formula": "BaTiO3", "space_group": "P4mm", "property": "a dopant's or impurity's charge states, levels and formation energy", "of": {"defect": "interstitial Ar"}, "series": ["Guests between the atoms in BaTiO3 (P4mm)", "Ar between the atoms in different crystals"], "results": {"r²SCAN": {"method": {"name": "r²SCAN supercell at one k-point, searched from several starting structures in PBEsol, corrected for its size, and set against HSE06's band edges, with the energies of the states that are stable or nearly so from a larger supercell of 130 atoms", "program": "VASP 6.6.1 for the supercells and the alignment of the band edges, and our DFT code for the host's permittivities, gap in HSE06 and competing phases, with our own scripts for the search, the relaxations and the size correction", "known_error": "As it's run here, against 10 measured levels of interstitials (all in Si or Ge), this method was 0.08 eV off on average, or 7% of the gap (18% at worst), where guessing mid-gap is 27% off. Any that it didn't find in the gap (2) count as at its edge. That passed our mark. The tests of the method as it's run here weren't blind: the calculation, and our rules for which values count, were refined after results on those cases had been seen, though nothing was fitted to them. Formation energies were checked only for 8 interstitial 3d metals in Si, and were 0.43 eV (16%) from measured ones on average, and mostly too low.", "formation_energies": "They are VASP's, all lowered by 0.36 eV, which is our DFT code's difference from it on single points at a charge of +2, each with its own elements. That is because VASP's PAW files here are lighter. The codes' difference can change with the guest's valence and bonds, so at another charge most of that shift may not apply."}, "values": {"host_band_gap_in_HSE06_eV": 3.31, "stable_charges": [2, 0], "further_charges_may_be_stable": true, "transition_levels": [{"charges": "+2/0", "above_valence_band_eV": 2.24, "below_conduction_band_eV": 1.07}], "formation_energy_with_fermi_level_at_valence_band_top_eV": {"+2": 3.35, "+1": 6.25, "0": 7.83}, "formation_energy_with_fermi_level_in_mid_gap_eV": 6.66, "growth_for_these_energies": {"favours_the_defect": "most", "chemical_potentials_from_elements_at_0_K_eV": {"Ar": 0.0}, "in_equilibrium_with": ["elemental Ar"]}}, "bader_charges": {"method": "Bader's partition of r²SCAN's density in our DFT code, on VASP's structures and spins, in units of e. They are usually much smaller than formal charges.", "by_the_cell's_charge": {"+3": {"guest": -0.03, "nearest_neighbours": [{"element": "Ba", "count": 1, "mean_charge": 1.59, "in_the_perfect_crystal": 1.57}, {"element": "Ti", "count": 2, "mean_charge": 2.24, "in_the_perfect_crystal": 2.3}, {"element": "O", "count": 4, "mean_charge": -1.07, "in_the_perfect_crystal": -1.29}]}, "+2": {"guest": -0.03, "nearest_neighbours": [{"element": "Ti", "count": 2, "mean_charge": 2.24, "in_the_perfect_crystal": 2.3}, {"element": "O", "count": 5, "mean_charge": -1.16, "in_the_perfect_crystal": -1.29}]}, "0": {"guest": -0.04, "nearest_neighbours": [{"element": "Ba", "count": 2, "mean_charge": 1.56, "in_the_perfect_crystal": 1.57}, {"element": "Ti", "count": 2, "mean_charge": 2.23, "in_the_perfect_crystal": 2.3}, {"element": "O", "count": 7, "in_the_perfect_crystal": -1.3}]}}}, "second_code": {"method": "Our DFT code repeated the stable states in r²SCAN as single points on VASP's structures and spins, with its own PAW files and its own energies of the elements. It then searched each for a lower electronic state, with the spin free and the atoms held. The structures, the band edges, any change in a larger supercell and any hydrogen-like estimate are taken from the first calculation, so those aren't checked.", "levels_above_valence_band": {"(+2/0)": {"VASP_eV": 2.24, "dft_eV": 2.22, "difference_as_percent_of_the_gap": -0.7}}, "formation_energy_from_the_elements_in_mid_gap": {"VASP_eV": 7.02, "dft_eV": 6.66, "difference_as_percent": -5.1}, "search_by_charge": {"+3": "It found no state more than 0.05 eV lower.", "+2": "It found no state more than 0.05 eV lower.", "0": "It found no state more than 0.05 eV lower."}}}, "HSE06": {"method": {"name": "HSE06 supercell at one k-point, with the atoms relaxed from where r²SCAN left them after a search in PBEsol, and corrected for its size, with r²SCAN's changes of energy in a larger supercell of 130 atoms", "program": "Our DFT code, after the semilocal runs in VASP 6.6.1, with our own scripts for the search, the relaxations and the size correction", "known_error": "As it's run here, against 9 measured levels of interstitials (all in Si or Ge), this method was 0.13 eV off on average, or 12% of the gap (28% at worst), where guessing mid-gap is 26% off. Any that it didn't find in the gap (2) count as at its edge. That missed our pass mark, since it lacked over a fifth of the levels. It gave no value for 1 more. The tests of the method as it's run here weren't blind: the calculation, and our rules for which values count, were refined after results on those cases had been seen, though nothing was fitted to them."}, "values": {"host_band_gap_eV": 3.35, "stable_charges": [2, 0], "further_charges_may_be_stable": true, "transition_levels": [{"charges": "+2/0", "above_valence_band_eV": 2.27, "below_conduction_band_eV": 1.08}]}, "second_code": {"method": "For a random sample, VASP repeated this study in HSE06 with its own PAW files, from the same structures of r²SCAN's, which it relaxed. It shares the host's gap, the step from the supercell's k-point to the valence-band top, the permittivity and r²SCAN's changes in a larger supercell. It tried only the spins that r²SCAN had, and made no search for a lower state.", "levels_above_valence_band": {"(+2/0)": {"dft_eV": 2.27, "VASP_eV": 2.31, "difference_as_percent_of_the_gap": 1.3}}, "formation_energy_from_the_elements_in_mid_gap": {"dft_eV": 6.61, "VASP_eV": 6.93, "difference_as_percent": 4.8}}}, "DD-RSH-CAM": {"method": {"name": "DD-RSH-CAM supercell at one k-point, with the atoms relaxed from where r²SCAN left them after a search in PBEsol, and corrected for its size, with r²SCAN's changes of energy in a larger supercell of 130 atoms", "program": "Our DFT code, after the semilocal runs in VASP 6.6.1, with our own scripts for the search, the relaxations and the size correction", "known_error": "As it's run here, against 9 measured levels of interstitials (all in Si or Ge), this method was 0.23 eV off on average, or 20% of the gap (54% at worst), and mostly too high, where guessing mid-gap is 26% off. Any that it didn't find in the gap (2) count as at its edge. That missed our pass mark, since it lacked over a fifth of the levels. It gave no value for 1 more. The tests of the method as it's run here weren't blind: the calculation, and our rules for which values count, were refined after results on those cases had been seen, though nothing was fitted to them."}, "values": {"stable_charges": null, "transition_levels": null}, "second_code": {"method": "For a random sample, VASP repeated this study in DD-RSH-CAM with its own PAW files, from the same structures of r²SCAN's, which it relaxed. It shares the host's gap, the step from the supercell's k-point to the valence-band top, the permittivity and r²SCAN's changes in a larger supercell. It tried only the spins that r²SCAN had, and made no search for a lower state."}}}, "formation_energy_from_the_elements_in_mid_gap": {"about": "The guest comes from its element at 0 K, and any atom that it replaces returns to its own, so no compound limits their chemical potentials. The Fermi level is in the middle of HSE06's gap, and each method has its own lowest charge there. The elements have r²SCAN's structures and magnetic orders in each method, but for weak moments and moves worth under 0.05 eV, and any change that r²SCAN found in a larger supercell is added in each. Unless it's noted otherwise, the r²SCAN and rev-vdW-DF2 values are VASP's, shifted by our DFT code's difference from it on single points in r²SCAN. The HSE06 value comes from the same code and supercells as its levels, with no dispersion forces. The rev-vdW-DF2 value comes from single points in VASP on r²SCAN's structures and spins, at each charge within 0.5 eV of the lowest in r²SCAN. HSE06's and rev-vdW-DF2's formation energies haven't been checked against measurements. The shift of VASP's values is 0.36 eV downwards.", "r²SCAN": {"program": "VASP, shifted towards our DFT code", "charge": 2, "energy_eV": 6.66}, "HSE06": {"program": "our DFT code", "charge": 2, "energy_eV": 6.61, "by_charge_with_fermi_level_at_valence_band_top_eV": {"+2": 3.26, "0": 7.79}}, "rev-vdW-DF2": {"program": "VASP, shifted towards our DFT code", "charge": 2, "energy_eV": 6.38}, "agreement": {"on_the_sign": "they agree", "spread_eV": 0.28, "spread_as_percent_of_the_mean_size": 4}}, "explaining_quantities": {"about": "These are for the first supercell, and the charges that came out stable, except those whose energy is only an estimate. Each functional relaxes from the last one's structure, and stops once it's predicted to gain under 8 meV more (16 in r²SCAN, after its first step), so distances may be a few hundredths of an Å off its own minimum, or still the last one's. One k-point can split bonds that should be equal, by as much as 6% for a soft centre in a narrow gap, and so a splitting of that size doesn't show a real distortion. A guest's move off its site may be false too. Orbitals are Kohn–Sham ones at the supercell's one k-point, which misses the band edges, and count from that functional's own valence-band top with no correction for the cell's charge, so they aren't transition levels. The nearest atoms needn't all be bonded.", "host_band_edges_on_r²SCAN's_structure_with_the_mean_potentials_aligned": {"r²SCAN": {"valence_band_top_eV": 0.0, "conduction_band_bottom_eV": 2.18}, "HSE06": {"valence_band_top_eV": -0.72, "conduction_band_bottom_eV": 2.58}}, "r²SCAN": {"moments_and_shares": "within VASP's atomic spheres", "by_charge": {"+3": {"is_settled": false, "nearest_atoms_Å": {"O": [2.35, 2.74, 2.81, 2.83, 2.87, 2.89, 2.92, 2.92], "Ti": [2.42, 2.52], "Ba": [2.86, 2.87]}, "largest_move_of_a_host_atom_Å": 2.13, "the_cell's_moment_μB": 1, "moment_on_the_guest_μB": 0.0, "highest_filled_orbital": {"eV": -0.32, "percent_on_the_guest": 0}, "lowest_empty_orbital": {"eV": 0.1, "percent_on_the_guest": 0}}, "+2": {"nearest_atoms_Å": {"O": [2.33, 2.7, 2.79, 2.82, 2.82, 2.91], "Ti": [2.4, 2.51], "Ba": [2.85, 2.88]}, "largest_move_of_a_host_atom_Å": 2.1, "the_cell's_moment_μB": 0, "highest_filled_orbital": {"eV": -0.16, "percent_on_the_guest": 0}, "lowest_empty_orbital": {"eV": 2.54, "percent_on_the_guest": 0}}, "0": {"nearest_atoms_Å": {"O": [2.44, 2.74, 2.75, 2.87, 2.87, 2.87, 2.88, 3.0], "Ti": [2.46, 2.5], "Ba": [2.83, 2.85]}, "largest_move_of_a_host_atom_Å": 2.18, "the_cell's_moment_μB": 0, "highest_filled_orbital": {"eV": -0.06, "percent_on_the_guest": 0}, "lowest_empty_orbital": {"eV": 2.53, "percent_on_the_guest": 0}}}}, "HSE06": {"moments_and_shares": "Hirshfeld's and Voronoi's, in our DFT code", "by_charge": {"+3": {"is_settled": false, "nearest_atoms_Å": {"O": [2.37, 2.73, 2.8, 2.83, 2.89, 2.91, 2.92, 2.93], "Ti": [2.43, 2.54], "Ba": [2.85, 2.9]}, "largest_move_of_a_host_atom_Å": 2.12, "the_cell's_moment_μB": 1, "moment_on_the_guest_μB": 0.0, "highest_filled_orbital": {"eV": -0.38, "percent_on_the_guest": 0}, "lowest_empty_orbital": {"eV": 1.58, "percent_on_the_guest": 0}}, "+2": {"nearest_atoms_Å": {"O": [2.32, 2.69, 2.8, 2.81, 2.83], "Ti": [2.42, 2.53], "Ba": [2.84, 2.88]}, "largest_move_of_a_host_atom_Å": 2.03, "the_cell's_moment_μB": 0, "highest_filled_orbital": {"eV": -0.12, "percent_on_the_guest": 0}, "lowest_empty_orbital": {"eV": 3.87, "percent_on_the_guest": 0}}, "0": {"nearest_atoms_Å": {"O": [2.45, 2.74, 2.75, 2.85, 2.87, 2.9, 2.9, 3.06], "Ti": [2.5, 2.52], "Ba": [2.83, 2.86]}, "largest_move_of_a_host_atom_Å": 2.13, "the_cell's_moment_μB": 0, "highest_filled_orbital": {"eV": -0.25, "percent_on_the_guest": 0}, "lowest_empty_orbital": {"eV": 3.9, "percent_on_the_guest": 0}}}}, "DD-RSH-CAM": {"moments_and_shares": "Hirshfeld's and Voronoi's, in our DFT code", "by_charge": {"+3": {"is_settled": false, "nearest_atoms_Å": {"O": [2.37, 2.75, 2.81, 2.83, 2.9, 2.91, 2.93, 2.93], "Ti": [2.44, 2.56], "Ba": [2.87, 2.89]}, "largest_move_of_a_host_atom_Å": 2.12, "the_cell's_moment_μB": 1, "moment_on_the_guest_μB": 0.0, "highest_filled_orbital": {"eV": -0.39, "percent_on_the_guest": 0}, "lowest_empty_orbital": {"eV": 2.85, "percent_on_the_guest": 0}}, "+2": {"is_settled": false, "nearest_atoms_Å": {"O": [2.32, 2.7, 2.8, 2.81, 2.84], "Ti": [2.42, 2.54], "Ba": [2.84, 2.88]}, "largest_move_of_a_host_atom_Å": 2.01, "the_cell's_moment_μB": 0, "highest_filled_orbital": {"eV": -0.17, "percent_on_the_guest": 0}, "lowest_empty_orbital": {"eV": 4.84, "percent_on_the_guest": 0}}, "0": {"is_settled": false, "nearest_atoms_Å": {"O": [2.44, 2.74, 2.75, 2.85, 2.89, 2.91, 2.92], "Ti": [2.5, 2.54], "Ba": [2.81, 2.85]}, "largest_move_of_a_host_atom_Å": 2.09, "the_cell's_moment_μB": 0, "highest_filled_orbital": {"eV": -0.33, "percent_on_the_guest": 0}, "lowest_empty_orbital": {"eV": 4.9, "percent_on_the_guest": 0}}}}}, "structure": {"host": {"relaxed_in": "r²SCAN", "relaxed_by": "our DFT code", "cell": {"a": 3.972, "c": 4.113}, "sites": [["Ba", "1a", 0, 0, 0], ["Ti", "1b", 0.5, 0.5, 0.4818], ["O", "1b", 0.5, 0.5, 0.0394], ["O", "2c", 0.5, 0, 0.5223]], "starting_structure": "a measured one from the Crystallography Open Database"}, "defect_in_r²SCAN": {"supercell_vectors_Å": [[-3.972, -7.944, -4.113], [3.972, -7.944, 4.113], [-7.944, 3.972, 4.113]], "the_16_nearest_atoms_from_the_guest_by_charge_Å": {"+3, not settled": [["O", -0.04, -1.74, 1.58], ["Ti", -0.06, -0.22, -2.4], ["Ti", -0.01, 0.07, 2.52], ["O", 0.0, 1.82, -2.04], ["O", 1.96, -0.15, -2.01], ["O", -1.93, -0.16, -2.06], ["Ba", 2.09, 1.95, 0.03], ["O", 0.02, 1.86, 2.18], ["Ba", -2.12, 1.94, 0.05], ["O", -1.9, -0.13, 2.18], ["O", 0.03, -2.1, -2.02], ["O", 1.93, -0.14, 2.19], ["Ba", -2.11, -2.23, -0.06], ["Ba", 2.1, -2.25, -0.06], ["O", 0.06, -2.48, 2.69], ["O", -0.01, 3.78, 0.15]], "+2": [["O", 0.02, -1.79, 1.49], ["Ti", -0.06, -0.24, -2.39], ["Ti", -0.03, -0.08, 2.51], ["O", -0.01, 1.81, -2.01], ["O", 1.96, -0.16, -1.99], ["O", -1.94, -0.17, -2.04], ["O", 0.01, 1.77, 2.19], ["Ba", 2.1, 1.93, 0.06], ["Ba", -2.13, 1.93, 0.05], ["O", 0.02, -2.1, -2.01], ["O", -1.93, -0.16, 2.22], ["O", 1.97, -0.15, 2.21], ["Ba", -2.1, -2.24, -0.03], ["Ba", 2.1, -2.26, -0.04], ["O", 0.01, -2.44, 2.77], ["O", 0.0, 3.74, 0.17]], "0": [["O", -0.03, 2.19, 1.09], ["Ti", -0.05, 0.24, -2.45], ["Ti", -0.05, 0.73, 2.39], ["O", -0.02, -1.72, -2.14], ["O", 0.01, -1.79, 2.1], ["Ba", 2.11, -1.89, -0.04], ["Ba", -2.17, -1.85, -0.1], ["O", -1.9, 0.37, 2.11], ["O", -1.94, 0.23, -2.1], ["O", 1.94, 0.23, -2.1], ["O", 1.9, 0.4, 2.13], ["O", -0.01, 2.17, -2.07], ["Ba", 2.12, 2.3, -0.13], ["Ba", -2.2, 2.27, -0.13], ["O", -0.01, -3.64, 0.02], ["O", 3.88, 0.28, 0.11]]}}}, "notes": {"on all the methods": ["By its imaginary polar vibration the perfect crystal would distort at 0 K, and these numbers are for the undistorted form.", "Charges from +4 to −2 were calculated, in a supercell of 60 atoms whose images lie 9.8 Å apart. There, at one mean-value k-point, away from Γ, VASP relaxed 115 defect structures with PBEsol, and then, with r²SCAN, the best at each charge that the defect held. A relaxation stops, often at its first step in the second functional, once it is predicted to gain under 4 meV more in the first or 8 meV in the second (16 after its first step), and that gain is counted. One that runs out of steps may have up to 50 meV left. The size correction (after Kumagai and Oba) uses a static permittivity taken as 21 to over 200 by axis. In our DFT code's perturbation theory with r²SCAN a polar vibration is imaginary, at 130i cm⁻¹, so the crystal has no static permittivity of its own, and that vibration is taken as real and very soft. Of the structures in PBEsol, 84 began from random places, at charges of +3, +2, +1 and 0, and one of these came to no usable end. An earlier best structure at each such charge was also relaxed further in PBEsol, towards a tolerance of 0.2 meV. Where PBEsol left other forms near the best there, the lowest few were relaxed in r²SCAN too. Last, one in PBEsol began from the best structure of a nearby charge. That stage, with its finds carried to nearby charges, lowered the first supercell's own state by 0.74 eV at +1 and 0.73 eV at 0.", "Only its likeliest places and some random ones were calculated, so a lower one may have been missed.", "A guest that takes a host atom's site, and leaves that atom between the others, can count as this defect too, but the search often misses such forms. The values aren't compared with those of the two as separate defects, which may cost less.", "At a charge of +3, +2 and 0 it has in effect taken one O's site in the first supercell, so the atom without a site is the host's.", "Every value leaves out spin–orbit coupling, which in r²SCAN hardly changes the host's gap.", "The host was relaxed with its symmetry kept. On a coarser k-mesh that both codes took, VASP's gap with the supercell's PAW files differs from our DFT code's in HSE06 by −0.095 eV (−2.9%), and in DD-RSH-CAM by −0.104 eV (−2.4%). The conduction-band bottom is set by our DFT code's gap, so depths below it from VASP's cells would change by as much against VASP's own.", "DD-RSH-CAM's share of exact exchange comes from the electronic permittivity in r²SCAN, and wasn't made self-consistent. Fitted to the screening in the random-phase approximation on r²SCAN's bands, its inverse range is 1.45 Å⁻¹.", "The search can still miss a lower structure. In 91 settled defects of a random sample, twelve further random starting structures at each charge that they held lowered the least energy at some Fermi level by over 0.1 eV in 11, in r²SCAN's first supercell. The median of those falls was 0.4 eV (17% of the gap), and the largest 1.9 eV. Counting unstable charges too, 27 of 424 states fell by over 0.1 eV. This record's search had one more round than was tested there, and how often that still misses a structure wasn't measured.", "To scale any error here, 0.1 eV is 3% of this crystal's gap in HSE06. The tests and other runs of ours that the methods' notes cite mostly used earlier builds of the programs."], "on r²SCAN": ["Where this defect is positive, the Ar atom itself probably stays neutral, and the carriers lie mostly on the host's atoms, so those levels aren't Ar's own. It wasn't tested whether the same distortion would hold them without the Ar, and no barrier to it was calculated.", "At a charge of +4, HSE06's search found another spin lower, by up to 1.13 eV. That may not have been run or counted in r²SCAN, so its energy there may be too high, and a level wrong or missing.", "Aligned by the mean electrostatic potential, HSE06's valence-band top lies 0.73 eV below r²SCAN's, and its conduction-band bottom 0.40 eV above r²SCAN's, whose gap is 2.18 eV with the supercell's settings. Unless it is said below, a deep level stays put while those edges move, so its depth changes by that edge's shift.", "With r²SCAN, VASP also relaxed the states that are stable or nearly so in a larger supercell, of 130 atoms whose images lie 12.6 Å apart, and corrected them likewise. That changed their energies by −0.34 eV at +3, −0.24 eV at +2, −0.09 eV at +1 and 0.00 eV at 0. The results include those changes, while the structures and the relaxation that follows a capture are the first cell's. Any other charge takes the change of the nearest one that was repeated. Counting from the valence-band top, the first cell alone gave (+3/+2) at 0.57 eV; (+2/0) at 2.12 eV. Not all of that is settled. A still larger cell might move (+3/+2), (+2/0) and the formation energy by up to as much again, either way.", "The level (+2/0) takes more than one electron at once (negative U), and there the charge +1 lies 0.66 eV higher.", "At a charge of 0, it has 7 O at 2.44 to 2.88 Å, 2 Ti at 2.46 to 2.50 Å and 2 Ba at 2.84 Å, and one O atom has moved 2.2 Å away from it. At a charge of +2, it has 5 O at 2.33 to 2.82 Å and 2 Ti at 2.40 to 2.51 Å, and one O atom has moved 2.1 Å away from it, and two O have formed a bond of 1.43 Å. At a charge of +3, with one unpaired electron and 63% of the atoms' spin on two O, it has 4 O at 2.35 to 2.83 Å, 2 Ti at 2.42 to 2.52 Å and 1 Ba at 2.86 Å, and one O atom has moved 2.1 Å away from it, and two O have formed a bond of 1.34 Å.", "The following capture's numbers are only for information, and aren't settled, since the energy of one of its two charges isn't. At a charge of +3 the defect can capture an electron from the conduction-band bottom, which frees 2.63 eV. The atoms then move, by 1.8 amu^½ Å in mass-weighted distance, and give 0.90 eV to phonons, so the emission peaks at 1.73 eV. Of that relaxation, 0.37 eV is the correction for the cell's size, mostly for the ions' polarisation beyond it. The motion and its forces are only those within the cell. By the forces that set off that motion, the phonons' mean energy is 94 meV, and so the Huang–Rhys factor is 9.6. That makes the band 0.69 eV wide at half its height in the cold, and 0.70 eV at 300 K. The two states' parabolas cross 0.83 eV up, which is the classical barrier to capture without light. Any error in HSE06's gap passes into these energies.", "At a charge of +3 the last hole lies on the host, is repelled by the defect, and is bound by less than the valence-band top moves from r²SCAN to HSE06, so that charge isn't counted. Whether a charge more positive than +2 is stable isn't known, since that turns on an energy that this method can't give.", "These numbers aren't settled, and are only for information. With the Fermi level at the valence-band top, the formation energy came out at 7.37 eV at a charge of +4 and 2.67 eV at +3. Counted from the valence-band top, the runs put the level (+3/+2) at 0.68 eV.", "In such a compound of Ti, HSE06's gap may be too wide as well as too narrow, and the levels' depths err with it. The edges' error also passes into the formation energies of charged states, and of those with a shallow or localised carrier.", "At a charge of +2, some of the holes are in a bond between the host's own O atoms. In r²SCAN the lowest such bond that we found in the perfect crystal, calculated likewise, has its own level (+2/0) 0.19 eV above the valence-band top. To move two of the defect's holes into one far away would cost 4.10 eV at +2.", "The chemical potentials rest on energies at 0 K in r²SCAN, by our DFT code, of the elements, the host and any competing phases, each relaxed within its symmetry and searched for lower magnetic states in small cells. Those phases were picked from lists of known and predicted crystals by earlier calculations and learned potentials' estimates, so one may have been missed. Unmeasured cells that seem to be only the host with a little of the guest weren't counted.", "Between the charges +3 and +2 this Ar's Bader charge changes by only 0.01 e, so the carriers that make that difference probably lie mostly on the host's atoms.", "Between the charges +2 and 0 this Ar's Bader charge changes by only 0.01 e, so the carriers that make that difference probably lie mostly on the host's atoms.", "Only the nearest neighbours are listed, so longer bonds may be left out."], "on HSE06": ["Where this defect is positive, the Ar atom itself probably stays neutral, and the carriers lie mostly on the host's atoms, so those levels aren't Ar's own. It wasn't tested whether the same distortion would hold them without the Ar, and no barrier to it was calculated.", "Our DFT code then relaxed the perfect cell and five of the defect's structures in HSE06, on the same lattice. The perfect cell's atoms moved by up to 0.03 Å, which gained 0.16 eV, and the defect's structures were given the same moves beforehand. The valence-band top and the gap of 3.35 eV are HSE06's by our DFT code for the crystal's own cell, whose atoms were relaxed likewise, but on a k-mesh and with its symmetry kept. That widened the gap by 0.04 eV.", "A charge of +3 isn't counted, since in r²SCAN the last carrier at +3 lies on the host, and is repelled by the defect.", "At each structure's end our DFT code searched for a lower electronic state, with the net spin free. The atoms were held in that search, so it can miss a state that is lower only once they have moved. At a charge of +4 the state that counts is that search's, with two unpaired electrons, and lies 1.13 eV below the state with no net spin from which the search began, which is part of its gain on relaxing.", "With r²SCAN, VASP also relaxed the states that are stable or nearly so in a larger supercell, of 130 atoms whose images lie 12.6 Å apart, and corrected them likewise. That changed their energies by −0.34 eV at +3, −0.24 eV at +2, −0.09 eV at +1 and 0.00 eV at 0. HSE06 wasn't run in that cell, and its energies at those charges are given the same changes. A still larger cell might move a level by up to as much again, either way. Any other charge takes the change of the nearest one that was repeated.", "As the Fermi level rises through the gap, the defect's charge seems to go from +3 to +2, then 0. (+3/+2) isn't settled, and came out 0.62 eV above the valence-band top and 2.73 eV below the conduction-band bottom. (+2/0) lies 2.27 eV above the valence-band top and 1.08 eV below the conduction-band bottom. It takes more than one electron at once (negative U), and there the charge +1 lies 0.82 eV higher. No negative state was found to be stable in the gap.", "Counting from the valence-band top, the study from r²SCAN's energies, in HSE06's gap of 3.31 eV on r²SCAN's structure, has (+3/+2) at 0.68 eV; (+2/0) at 2.24 eV. Not all of that study's levels are settled.", "At a charge of 0, it has 7 O at 2.45 to 2.90 Å, 2 Ti at 2.51 Å and 2 Ba at 2.83 to 2.86 Å, and one O atom has moved 2.1 Å away from it. At a charge of +2, it has 5 O at 2.32 to 2.83 Å and 2 Ti at 2.42 to 2.53 Å, and one O atom has moved 2.0 Å away from it, and two O have formed a bond of 1.40 Å. At a charge of +3, with one unpaired electron and 82% of the atoms' spin on two O, it has 4 O at 2.37 to 2.83 Å, 2 Ti at 2.43 to 2.54 Å and 1 Ba at 2.85 Å, and one O atom has moved 2.1 Å away from it, and two O have formed a bond of 1.28 Å.", "The defect's own relaxation in HSE06 gained 1.40 eV at +4, 0.22 eV at +3, 0.15 eV at +2, 0.23 eV at +1 and 0.20 eV at 0.", "The following capture's numbers are only for information, and aren't settled, since one of its two states isn't counted as stable. At a charge of +3 the defect can capture an electron from the conduction-band bottom, which frees 2.73 eV. Of that relaxation, 0.44 eV is the correction for the cell's size, mostly for the ions' polarisation beyond it. The motion and its forces are only those within the cell. By the forces that set off that motion, the phonons' mean energy is 113 meV, and so the Huang–Rhys factor is 11. That makes the band 0.89 eV wide at half its height in the cold, and 0.90 eV at 300 K. The two states' parabolas cross 0.42 eV up, which is the classical barrier to capture without light. Any error in HSE06's gap passes into these energies.", "In such a compound of Ti, HSE06's gap may be too wide as well as too narrow, and the levels' depths err with it.", "The search can miss holes that are trapped on separate anions, and the hybrid was given a further start for them only where its notes say so, on one choice of atoms. So a state with several holes may lie lower than any here, by some tenths of an eV or more, which would move or add levels on the valence band's side.", "At a charge of +2, some of the holes are in a bond between the host's own O atoms. In HSE06 the lowest such bond that we found in the perfect crystal, calculated likewise, has its own level (+2/0) 0.46 eV above the valence-band top. To move two of the defect's holes into one far away would cost 3.61 eV at +2.", "Only the nearest neighbours are listed, so longer bonds may be left out."], "on DD-RSH-CAM": ["Our DFT code then relaxed the perfect cell and five of the defect's structures in DD-RSH-CAM, on the same lattice. The perfect cell's atoms moved by up to 0.04 Å, which gained 0.24 eV, and the defect's structures were given the same moves beforehand. The valence-band top and the gap of 4.31 eV are DD-RSH-CAM's by our DFT code for the crystal's own cell, whose atoms were relaxed likewise, but on a k-mesh and with its symmetry kept. That widened the gap by 0.05 eV. DD-RSH-CAM's share of exact exchange falls from 100% at short range to 18% at long range, which is the inverse of the crystal's electronic permittivity, and is half way between at 0.3 Å. Where a band edge is made of d levels whose shell isn't full, DD-RSH-CAM's gap can be far too wide: by 1 to 3 eV in the monoxides from MnO to NiO (Liu et al., 2020, J. Phys.: Condens. Matter 32, 015502). In our tests it is 0.7 eV too wide in TiO₂, whose shell is empty, and in LiCoO₂, whose cobalt has no moment, it is 6.5 eV where HSE06 gives 4.2.", "At each structure's end our DFT code searched for a lower electronic state, with the net spin free. The atoms were held in that search, so it can miss a state that is lower only once they have moved. For the states that count it found none more than 0.03 eV lower.", "With r²SCAN, VASP also relaxed the states that are stable or nearly so in a larger supercell, of 130 atoms whose images lie 12.6 Å apart, and corrected them likewise. That changed their energies by −0.34 eV at +3, −0.24 eV at +2, −0.09 eV at +1 and 0.00 eV at 0. DD-RSH-CAM wasn't run in that cell, and its energies at those charges are given the same changes. A still larger cell might move a level by up to as much again, either way. Any other charge takes the change of the nearest one that was repeated.", "Its levels in DD-RSH-CAM aren't settled, since the perfect crystal itself gains 0.10 eV in that hybrid, on r²SCAN's lattice, by the distortion that the defect sets off.", "Counting from the valence-band top, the study from r²SCAN's energies, in HSE06's gap of 3.3 eV, has (+3/+2) at 0.68 eV; (+2/0) at 2.24 eV. That puts (+3/+2) 2.63 eV and (+2/0) 1.07 eV below HSE06's conduction-band bottom. Not all of that study's levels are settled.", "These further numbers aren't settled. By DD-RSH-CAM's own states, at +4, +3, +2, +1 and 0, (+3/+2) lies 1.23 eV above the valence-band top, and (+2/0) lies 1.44 eV below the conduction-band bottom."]}, "run_times": ["HSE06 single point, with a search for lower states, in our DFT code, 2 runs (60 to 61 atoms): 219 to 275 s each on 8 vCPUs (AMD EPYC, Intel Xeon).", "HSE06 relaxation, with a search for lower states, in our DFT code, 7 runs (60 to 61 atoms): 163 to 3,444 s each on 8 vCPUs (AMD EPYC, Intel Xeon).", "HSE06 band edges of the host in our DFT code (5 atoms): 8 s on 16 vCPUs (AMD EPYC).", "HSE06 relaxation of the host's own cell in our DFT code (5 atoms): 14 s on 8 vCPUs (AMD EPYC).", "HSE06 band edges of the host in our DFT code (5 atoms): 40 s on 8 vCPUs (Intel Xeon).", "DD-RSH-CAM single point, with a search for lower states, in our DFT code (60 atoms): 339 s on 8 vCPUs (AMD EPYC).", "DD-RSH-CAM relaxation, with a search for lower states, in our DFT code, 7 runs (60 to 61 atoms): 299 to 3,488 s each on 8 vCPUs (AMD EPYC, Intel Xeon).", "DD-RSH-CAM band edges of the host in our DFT code (5 atoms): 9 s on 16 vCPUs (AMD EPYC).", "DD-RSH-CAM relaxation of the host's own cell in our DFT code (5 atoms): 21 s on 8 vCPUs (AMD EPYC).", "DD-RSH-CAM band edges of the host in our DFT code (5 atoms): 21 s on 8 vCPUs (AMD EPYC).", "HSE06 single point of a reference in our DFT code (1 atoms): 6 s on 8 vCPUs (AMD EPYC).", "r²SCAN single point, with a search for lower states, in our DFT code, 4 runs (60 to 61 atoms): 29 to 170 s each on 8 vCPUs (AMD EPYC, Intel Xeon).", "r²SCAN single point of a reference in our DFT code (1 atoms): 6 s on 8 vCPUs (Intel Xeon).", "G₀W₀ of the host in our DFT code (5 atoms): 9 s on 16 vCPUs (AMD EPYC).", "G₀W₀ of a doped supercell in our DFT code (61 atoms): 216 s on 16 vCPUs (AMD EPYC)."]}